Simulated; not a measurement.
{"material": "Sc₃Si₅ on diamond(110)", "family": "contacts to diamond", "design": {"semiconductor": "diamond", "face": "(110)", "contact": "Sc3Si5", "termination": null}, "name": "Sc₃Si₅ on diamond(110)", "semiconductor": "diamond", "semiconductor_face": "(110)", "contact": "Sc3Si5", "contact_structure": "AlB₂ type with ordered vacancies", "contact_space_group": "P-62m", "spin": "none, so any magnetic order is left out", "terminating_element": null, "segregated_element": null, "method": "Periodic cells of alternating semiconductor and contact, each with two interfaces and its own orientation of the contact, which takes the strain. The learned potential PET-MAD chose each cell's endings and arrangement. Our DFT code then relaxed all but the semiconductor's middle in r²SCAN (PAW, 480 eV). A barrier joins r²SCAN's Fermi level to the bulk's HSE06 band edges through the electrostatic potential in that middle, with spin–orbit coupling in the valence edge. It and the interface energy are means of the cell's two interfaces. The interface energy is against the bulk semiconductor and the strained contact, whose strain energy is the learned potential's, at the chemical potentials given, which are in the middle of any range that is left free, and against the pure element for any added atoms. That with no reservoir has each cell at the potentials that favour it least, of those that the two crystals allow. A relaxation has settled once its forces are under 0.12 eV/Å and the next step promises under 0.03 eV, or once they are under 0.35 eV/Å and two steps have gained under 0.03 eV.", "check_against_measurements": {"summary": "This method failed its comparison with measurements on such contacts. Against published hole barriers of 38 contacts on bare or terminated diamond, it was 0.62 eV off (root mean square), and 0.31 eV too high on average. The difference between two contacts or terminations was 0.66 eV off, which ties with the 0.67 eV of predicting none. Compounds and interface energies are unchecked. That comparison came before terminated faces were made to keep their order, and a rerun of most of those cases was no better. The calculated gap is 5.30 eV, against a measured 5.47 (as quoted by Baumann and Nemanich, Journal of Applied Physics 83, 2072, 1998). So these values are this method's, and aren't known to be a real contact's.", "properties": {}}, "notes": ["with one cell, the barrier is that of the arrangement found, and another search could give a different one", "every interface is clean and at 0 K; the search lets the outer 3 to 4 Å of each crystal mix, which for a reactive metal can take up most or all of the contact, as that may be only 11 Å thick", "the search is short and can miss the lowest arrangement, and the barriers have no image lowering or band bending", "the k-mesh is shifted to leave out the zone's centre, so states at a band's very edge aren't sampled; a negative barrier means that the Fermi level lies in the band, and its size is rough", "VASP supplied the band edges' small steps from the k-mesh to the true extrema, and the spin–orbit shift"], "electron_barrier_eV": 4.27, "hole_barrier_eV": 1.02, "hse06_band_gap_eV": 5.3, "interface_energy_J_per_m2": 3.41, "interface_energy_with_no_reservoir_J_per_m2": 3.64, "values_are": "means over the cells", "cells_without_a_result": 0, "barrier_standard_error_eV": 0.14, "barrier_standard_error_is": "from the 0.14 eV by which such a contact's cells usually scatter", "chemical_potentials_against_the_elements_eV": {"C": 0.0, "Sc": -0.86, "Si": -0.51}, "cells": [{"contact_face": "(11-21)", "contact_strains_percent": [4.6, -5.8], "area_angstrom2": 53.8, "formula": "C144Sc18Si27", "electron_barrier_eV": 4.27, "hole_barrier_eV": 1.02, "interface_energy_J_per_m2": 3.41, "rough_electron_barriers_at_the_semiconductors_upper_and_lower_faces_from_the_field_in_its_middle_eV": [4.38, 4.16], "k_mesh": [4, 4, 1], "largest_force_eV_per_angstrom": 0.26, "relaxation_settled": true, "thickest_mixed_layer_angstrom": 0.0, "contact_atoms": 45, "contact_atoms_over_3.6_angstrom_from_the_semiconductors": 29, "structure_from_the_learned_potential": {"lattice_angstrom": [[0.0, 7.121, 0.0], [-7.553, 0.0, 0.0], [1.892, 1.294, 29.551]], "species": ["Si", "Sc", "Si", "Sc", "Sc", "Si", "Si", "Si", "Sc", "Si", "Sc", "Sc", "Si", "Si", "C", "C", "C", "C", "C", "C", "C", "C", "C", "C", "C", "C", "C", "C", "C", "C", "C", "C", "C", "C", "C", "C", "C", "C", "C", "C", "C", "C", "C", "C", "C", "C", "C", "C", "C", "C", "C", "C", "C", "C", "C", "C", "C", "C", "C", "C", "C", "C", "C", "C", "C", "C", "C", "C", "C", "C", "C", "C", "C", "C", "C", "C", "C", "C", "C", "C", "C", "C", "C", "C", "C", "C", "C", "C", "C", "C", "C", "C", "C", "C", "C", "C", "C", "C", "C", "C", "C", "C", "C", "C", "C", "C", "C", "C", "C", "C", "C", "C", "C", "C", "C", "C", "C", "C", "C", "C", "C", "C", "C", "C", "C", "C", "C", "C", "C", "C", "C", "C", "C", "C", "C", "C", "C", "C", "C", "C", "C", "C", "C", "C", "C", "C", "C", "C", "C", "C", "C", "C", "C", "C", "C", "C", "C", "C", "Si", "Si", "Sc", "Sc", "Sc", "Si", "Si", "Si", "Si", "Sc", "Sc", "Sc", "Si", "Si", "Si", "Si", "Si", "Sc", "Sc", "Sc", "Si", "Si", "Si", "Si", "Si", "Sc", "Sc", "Sc", "Si", "Si", "Si"], "cartesian_positions_angstrom": [[-4.113, 2.896, -11.574], [-1.231, 2.154, -11.377], [-2.335, 4.74, -11.197], [-3.82, 0.044, -11.115], [-6.325, 4.602, -11.021], [-6.087, 1.984, -10.548], [-0.9, 6.564, -10.515], [-4.048, 5.113, -9.397], [-3.877, 2.567, -8.961], [-1.459, 1.121, -8.863], [-1.312, 4.03, -8.694], [-6.334, 7.027, -8.694], [-6.166, 3.904, -8.244], [-3.57, 0.106, -8.209], [-1.25, 1.842, -7.018], [-7.491, 2.658, -6.957], [-2.524, 2.68, -6.965], [-6.3, 1.728, -6.942], [-6.267, 5.362, -6.927], [-1.268, 5.398, -6.942], [-7.551, 6.205, -6.922], [-2.561, 6.203, -6.907], [-5.097, 2.617, -6.922], [-3.769, 1.799, -6.899], [-4.994, 6.224, -6.889], [-3.787, 5.362, -6.833], [-1.25, 0.884, -5.721], [-1.27, 4.45, -5.693], [-7.542, 0.008, -5.684], [-2.523, 3.562, -5.686], [-7.544, 3.573, -5.681], [-6.298, 0.88, -5.677], [-3.786, 4.409, -5.678], [-2.523, 0.02, -5.671], [-5.043, 3.546, -5.656], [-5.036, 0.011, -5.643], [-3.78, 0.899, -5.649], [-6.282, 4.451, -5.639], [-1.251, 1.781, -4.43], [-1.263, 5.336, -4.418], [-7.55, 2.676, -4.405], [-6.297, 1.772, -4.408], [-2.506, 2.679, -4.414], [-0.011, 6.23, -4.408], [-2.517, 6.233, -4.42], [-6.3, 5.345, -4.395], [-5.037, 6.23, -4.389], [-5.034, 2.659, -4.402], [-3.765, 1.787, -4.398], [-3.778, 5.337, -4.394], [0.0, 0.0, -3.147], [-1.259, 4.451, -3.147], [0.0, 3.561, -3.147], [-1.259, 0.89, -3.147], [-5.036, 0.0, -3.147], [-6.294, 4.451, -3.147], [-5.036, 3.561, -3.147], [-6.294, 0.89, -3.147], [-2.518, 0.0, -3.147], [-3.777, 4.451, -3.147], [-2.518, 3.561, -3.147], [-3.777, 0.89, -3.147], [-6.294, 1.78, -1.888], [0.0, 6.231, -1.888], [-6.294, 5.341, -1.888], [0.0, 2.67, -1.888], [-3.777, 1.78, -1.888], [-5.036, 6.231, -1.888], [-3.777, 5.341, -1.888], [-5.036, 2.67, -1.888], [-1.259, 1.78, -1.888], [-2.518, 6.231, -1.888], [-1.259, 5.341, -1.888], [-2.518, 2.67, -1.888], [-5.036, 3.561, -0.629], [-6.294, 0.89, -0.629], [-5.036, 0.0, -0.629], [-6.294, 4.451, -0.629], [-2.518, 3.561, -0.629], [-3.777, 0.89, -0.629], [-2.518, 0.0, -0.629], [-3.777, 4.451, -0.629], [0.0, 3.561, -0.629], [-1.259, 0.89, -0.629], [0.0, 0.0, -0.629], [-1.259, 4.451, -0.629], [-3.777, 5.341, 0.629], [-5.036, 2.67, 0.629], [-3.777, 1.78, 0.629], [-5.036, 6.231, 0.629], [-1.259, 5.341, 0.629], [-2.518, 2.67, 0.629], [-1.259, 1.78, 0.629], [-2.518, 6.231, 0.629], [-6.294, 5.341, 0.629], [-7.553, 2.67, 0.629], [-6.294, 1.78, 0.629], [-7.553, 6.231, 0.629], [-2.518, 0.0, 1.888], [-3.777, 4.451, 1.888], [-2.518, 3.561, 1.888], [-3.777, 0.89, 1.888], [0.0, 0.0, 1.888], [-1.259, 4.451, 1.888], [0.0, 3.561, 1.888], [-1.259, 0.89, 1.888], [-5.036, 0.0, 1.888], [-6.294, 4.451, 1.888], [-5.036, 3.561, 1.888], [-6.294, 0.89, 1.888], [-1.259, 1.78, 3.147], [-2.518, 6.231, 3.147], [-1.259, 5.341, 3.147], [-2.518, 2.67, 3.147], [-6.294, 1.78, 3.147], [-7.553, 6.231, 3.147], [-6.294, 5.341, 3.147], [-7.553, 2.67, 3.147], [-3.777, 1.78, 3.147], [-5.036, 6.231, 3.147], [-3.777, 5.341, 3.147], [-5.036, 2.67, 3.147], [-2.516, 3.559, 4.394], [-3.778, 4.452, 4.394], [-5.039, -0.005, 4.406], [-2.516, 0.005, 4.408], [-5.039, 3.551, 4.405], [-6.298, 0.883, 4.402], [-1.257, 4.454, 4.398], [-3.777, 0.893, 4.403], [0.001, 3.55, 4.414], [-1.252, 0.882, 4.417], [0.006, 7.108, 4.413], [-6.294, 4.447, 4.432], [-3.774, 5.366, 5.632], [-3.766, 1.798, 5.666], [-5.04, 6.223, 5.672], [-2.518, 2.675, 5.663], [-2.511, 6.245, 5.668], [-5.022, 2.659, 5.666], [-0.004, 2.647, 5.673], [-1.256, 5.353, 5.67], [-1.264, 1.781, 5.677], [-6.281, 1.78, 5.678], [-7.553, 6.218, 5.688], [-6.311, 5.341, 5.731], [-6.297, 0.853, 6.881], [-3.797, 4.457, 6.885], [-2.513, 3.625, 6.879], [-5.017, 3.559, 6.894], [-1.273, 4.448, 6.908], [-4.968, 0.058, 6.906], [-3.762, 0.94, 6.916], [-7.537, 0.007, 6.946], [-0.058, 3.531, 6.954], [-2.558, 0.051, 6.957], [-1.242, 0.872, 6.978], [-6.294, 4.338, 6.981], [-3.932, 5.908, 8.222], [-0.564, 2.205, 8.382], [-3.66, 2.8, 8.609], [-1.277, 5.953, 8.624], [-6.135, 0.266, 8.904], [-5.9, 4.601, 8.902], [-3.751, 0.648, 10.264], [-1.393, 3.574, 10.355], [-7.156, 5.483, 10.769], [-6.197, 2.872, 10.964], [-3.871, 5.234, 10.974], [-1.048, 0.819, 11.139], [-3.299, 2.627, 11.441], [-5.778, 0.187, 11.526], [-1.559, 5.646, 12.574], [-4.769, 3.342, 13.253], [-6.653, 1.537, 13.317], [-3.878, 0.744, 13.384], [-6.422, 5.64, 13.549], [-1.508, 3.116, 13.48], [-3.524, 5.198, 13.872], [-1.076, 0.414, 13.912], [-6.798, 3.476, 15.093], [-2.558, 1.129, 15.721], [-4.398, 6.469, 15.728], [-1.601, 5.677, 15.826], [-4.155, 3.466, 15.993], [-6.838, 0.93, 16.046], [-1.257, 2.972, 16.252], [-6.377, 5.41, 16.431], [-4.636, 1.343, 17.678]]}, "structure_relaxed_in_r2scan": {"lattice_angstrom": [[0.0, 7.121, 0.0], [-7.553, 0.0, 0.0], [1.739, 1.381, 29.522]], "species": ["Si", "Sc", "Si", "Sc", "Sc", "Si", "Si", "Si", "Sc", "Si", "Sc", "Sc", "Si", "Si", "C", "C", "C", "C", "C", "C", "C", "C", "C", "C", "C", "C", "C", "C", "C", "C", "C", "C", "C", "C", "C", "C", "C", "C", "C", "C", "C", "C", "C", "C", "C", "C", "C", "C", "C", "C", "C", "C", "C", "C", "C", "C", "C", "C", "C", "C", "C", "C", "C", "C", "C", "C", "C", "C", "C", "C", "C", "C", "C", "C", "C", "C", "C", "C", "C", "C", "C", "C", "C", "C", "C", "C", "C", "C", "C", "C", "C", "C", "C", "C", "C", "C", "C", "C", "C", "C", "C", "C", "C", "C", "C", "C", "C", "C", "C", "C", "C", "C", "C", "C", "C", "C", "C", "C", "C", "C", "C", "C", "C", "C", "C", "C", "C", "C", "C", "C", "C", "C", "C", "C", "C", "C", "C", "C", "C", "C", "C", "C", "C", "C", "C", "C", "C", "C", "C", "C", "C", "C", "C", "C", "C", "C", "C", "C", "Si", "Si", "Sc", "Sc", "Sc", "Si", "Si", "Si", "Si", "Sc", "Sc", "Sc", "Si", "Si", "Si", "Si", "Si", "Sc", "Sc", "Sc", "Si", "Si", "Si", "Si", "Si", "Sc", "Sc", "Sc", "Si", "Si", "Si"], "cartesian_positions_angstrom": [[-4.126, 2.629, -11.546], [-1.151, 2.013, -11.31], [-2.65, 4.452, -10.891], [-3.732, -0.072, -10.964], [-6.124, 4.54, -10.948], [-6.105, 1.956, -10.349], [-0.887, 6.302, -10.484], [-4.055, 5.101, -9.03], [-3.769, 2.549, -8.966], [-1.331, 1.045, -8.824], [-1.112, 3.918, -8.642], [-6.295, 6.947, -8.695], [-6.063, 3.885, -8.25], [-3.548, 0.163, -8.149], [-1.243, 1.822, -6.962], [-7.496, 2.643, -6.941], [-2.504, 2.666, -6.948], [-6.304, 1.728, -6.914], [-6.275, 5.376, -6.921], [-1.266, 5.397, -6.959], [-7.56, 6.188, -6.882], [-2.54, 6.228, -6.884], [-5.084, 2.618, -6.931], [-3.756, 1.791, -6.896], [-5.007, 6.247, -6.855], [-3.787, 5.36, -6.889], [-1.242, 0.882, -5.695], [-1.262, 4.46, -5.69], [-7.542, 0.005, -5.681], [-2.509, 3.566, -5.698], [-7.548, 3.576, -5.69], [-6.292, 0.875, -5.658], [-3.778, 4.417, -5.697], [-2.519, 0.016, -5.65], [-5.036, 3.547, -5.672], [-5.031, 0.01, -5.631], [-3.778, 0.902, -5.629], [-6.284, 4.443, -5.646], [-1.248, 1.784, -4.425], [-1.252, 5.343, -4.41], [-7.551, 2.679, -4.416], [-6.3, 1.782, -4.4], [-2.506, 2.673, -4.414], [0.002, 6.228, -4.406], [-2.511, 6.231, -4.403], [-6.289, 5.345, -4.402], [-5.028, 6.229, -4.394], [-5.038, 2.666, -4.404], [-3.771, 1.796, -4.394], [-3.772, 5.336, -4.413], [0.0, 0.0, -3.147], [-1.259, 4.451, -3.147], [0.0, 3.561, -3.147], [-1.259, 0.89, -3.147], [-5.036, 0.0, -3.147], [-6.294, 4.451, -3.147], [-5.036, 3.561, -3.147], [-6.294, 0.89, -3.147], [-2.518, 0.0, -3.147], [-3.777, 4.451, -3.147], [-2.518, 3.561, -3.147], [-3.777, 0.89, -3.147], [-6.294, 1.78, -1.888], [0.0, 6.231, -1.888], [-6.294, 5.341, -1.888], [0.0, 2.67, -1.888], [-3.777, 1.78, -1.888], [-5.036, 6.231, -1.888], [-3.777, 5.341, -1.888], [-5.036, 2.67, -1.888], [-1.259, 1.78, -1.888], [-2.518, 6.231, -1.888], [-1.259, 5.341, -1.888], [-2.518, 2.67, -1.888], [-5.036, 3.561, -0.629], [-6.294, 0.89, -0.629], [-5.036, 0.0, -0.629], [-6.294, 4.451, -0.629], [-2.518, 3.561, -0.629], [-3.777, 0.89, -0.629], [-2.518, 0.0, -0.629], [-3.777, 4.451, -0.629], [0.0, 3.561, -0.629], [-1.259, 0.89, -0.629], [0.0, 0.0, -0.629], [-1.259, 4.451, -0.629], [-3.777, 5.341, 0.629], [-5.036, 2.67, 0.629], [-3.777, 1.78, 0.629], [-5.036, 6.231, 0.629], [-1.259, 5.341, 0.629], [-2.518, 2.67, 0.629], [-1.259, 1.78, 0.629], [-2.518, 6.231, 0.629], [-6.294, 5.341, 0.629], [-7.553, 2.67, 0.629], [-6.294, 1.78, 0.629], [-7.553, 6.231, 0.629], [-2.518, 0.0, 1.888], [-3.777, 4.451, 1.888], [-2.518, 3.561, 1.888], [-3.777, 0.89, 1.888], [0.0, 0.0, 1.888], [-1.259, 4.451, 1.888], [0.0, 3.561, 1.888], [-1.259, 0.89, 1.888], [-5.036, 0.0, 1.888], [-6.294, 4.451, 1.888], [-5.036, 3.561, 1.888], [-6.294, 0.89, 1.888], [-1.259, 1.78, 3.147], [-2.518, 6.231, 3.147], [-1.259, 5.341, 3.147], [-2.518, 2.67, 3.147], [-6.294, 1.78, 3.147], [-7.553, 6.231, 3.147], [-6.294, 5.341, 3.147], [-7.553, 2.67, 3.147], [-3.777, 1.78, 3.147], [-5.036, 6.231, 3.147], [-3.777, 5.341, 3.147], [-5.036, 2.67, 3.147], [-2.513, 3.567, 4.397], [-3.778, 4.448, 4.397], [-5.039, 0.0, 4.408], [-2.52, 0.005, 4.404], [-5.041, 3.559, 4.411], [-6.295, 0.885, 4.407], [-1.26, 4.454, 4.401], [-3.778, 0.892, 4.401], [-0.003, 3.561, 4.409], [-1.263, 0.886, 4.416], [0.0, 7.118, 4.412], [-6.294, 4.446, 4.421], [-3.774, 5.364, 5.631], [-3.771, 1.794, 5.658], [-5.038, 6.226, 5.676], [-2.522, 2.672, 5.665], [-2.514, 6.241, 5.67], [-5.033, 2.649, 5.672], [-0.005, 2.655, 5.665], [-1.258, 5.346, 5.662], [-1.265, 1.786, 5.674], [-6.295, 1.774, 5.681], [-7.559, 6.211, 5.682], [-6.306, 5.341, 5.711], [-6.316, 0.847, 6.894], [-3.795, 4.448, 6.881], [-2.51, 3.635, 6.857], [-5.027, 3.585, 6.871], [-1.267, 4.433, 6.902], [-4.976, 0.042, 6.92], [-3.765, 0.954, 6.918], [-7.545, -0.021, 6.923], [-0.045, 3.538, 6.924], [-2.554, 0.058, 6.942], [-1.228, 0.86, 6.96], [-6.303, 4.361, 6.942], [-3.945, 5.893, 8.231], [-0.38, 2.182, 8.345], [-3.627, 2.747, 8.567], [-1.324, 5.94, 8.553], [-6.168, 0.107, 8.901], [-5.888, 4.456, 8.88], [-3.86, 0.671, 10.332], [-1.381, 3.53, 10.28], [-7.189, 5.384, 10.763], [-6.108, 2.761, 10.947], [-3.931, 5.222, 10.976], [-1.057, 0.803, 11.185], [-3.285, 2.629, 11.441], [-5.854, 0.14, 11.559], [-1.572, 5.611, 12.564], [-4.77, 3.321, 13.267], [-6.684, 1.534, 13.342], [-3.871, 0.692, 13.312], [-6.437, 5.646, 13.614], [-1.593, 3.074, 13.587], [-3.542, 5.176, 13.916], [-1.097, 0.348, 13.954], [-6.84, 3.495, 15.135], [-2.579, 1.063, 15.736], [-4.448, 6.426, 15.733], [-1.607, 5.591, 15.883], [-4.218, 3.459, 16.038], [-6.864, 0.924, 16.074], [-1.291, 2.9, 16.29], [-6.431, 5.426, 16.591], [-4.711, 1.383, 17.795]]}}], "notes_on_the_results": {"notes": ["the search could add or remove atoms at the chemical potentials given, as if from a reservoir, and the interface energy includes what that gained; had the two crystals been their only source, with pure elements left over, the same cells would give 3.64 J/m², or less if those elements reacted in turn"]}, "run_times": ["structure search with the learned potential PET-MAD (189 atoms): 1,184 s on 16 vCPUs (AMD EPYC).", "r²SCAN relaxation in our DFT code (189 atoms): 336 s on 16 vCPUs (AMD EPYC).", "r²SCAN single point in our DFT code (189 atoms): 200 s on 16 vCPUs (AMD EPYC)."]}